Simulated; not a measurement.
{"formula": "Gd4IrCd", "space_group": "F-43m", "property": "magnetic ground state among collinear orders", "method": {"name": "r²SCAN", "program": "dft", "known_error": "On compounds whose moments are Gd's in our tests, it told rightly whether a magnet has a net moment or is an antiferromagnet in 74 of 88, and gave a net moment to 14 of the 68 antiferromagnets. Its competing phases and elements may have used any of our builds. Put on one zero, their energies agreed within 0.13 meV per atom in nine of ten, but about one magnetic run in fifty ended in another state."}, "notes": ["The moments are spins alone, and a site's is that within a sphere whose radius is about 0.4 of its atom's shortest bond.", "A label such as Gd1 counts that element's sites, in the structure's order.", "The values with spin–orbit coupling rest on a further run, with no atom moved and the spins started along c. All the others leave it out.", "r²SCAN can choose the wrong magnetic order in a metal."], "caution": "Some of these results are doubtful; see the notes after them.", "values": {"magnetic_order": "ferrimagnetic", "kind_of_order_is_decided_in_this_method": false, "net_moment_μB_per_formula_unit": 3.72, "magnetisation_T": 0.27, "site_moments_μB": {"Gd1": [7.1, -7.1], "Gd2": [7.44, -7.44], "Gd3": [7.17, -7.17], "Ir": [0.03, -0.23]}, "spin_polarisation_at_fermi_level_percent": -9, "with_spin_orbit": {"sizes_of_spin_moments_μB": {"Gd": {"from": 7.07, "to": 7.41}, "Ir": {"from": 0.03, "to": 0.23}}, "net_spin_moment_μB_per_formula_unit": 3.7}, "without_it_on_the_same_k_points": {"sizes_of_spin_moments_μB": {"Gd": {"from": 7.1, "to": 7.43}, "Ir": {"from": 0.03, "to": 0.23}}, "net_spin_moment_μB_per_formula_unit": 3.71}, "list_of_orders": [{"order": "the ground state's order (spins opposed in 1/4 of the Gd1–Gd2 pairs at 3.51 Å and all of the Gd2–Gd3 pairs at 5.17 Å)", "energy_meV_per_magnetic_atom": -23}, {"order": "spins opposed in 2/3 of the Gd1–Gd2 pairs at 3.51 Å and all of the Gd2–Gd3 pairs at 5.17 Å", "energy_meV_per_magnetic_atom": -21}, {"order": "spins opposed in half of the Gd1–Gd2 pairs at 3.51 Å and all of the Gd2–Gd3 pairs at 5.17 Å", "energy_meV_per_magnetic_atom": -21}, {"order": "parallel spins", "energy_meV_per_magnetic_atom": 0}, {"order": "spins opposed in all of the Gd1–Gd2 pairs at 3.51 Å and all of the Gd2–Gd3 pairs at 5.17 Å", "energy_meV_per_magnetic_atom": 10.0}]}, "structure": {"cell": {"a": 13.733}, "sites": [["Gd", "16e", 0.098, 0.098, 0.098], ["Gd", "24f", 0.3115, 0, 0], ["Gd", "24g", 0.5594, 0.25, 0.25], ["Ir", "16e", 0.8911, 0.8911, 0.8911], ["Cd", "16e", 0.3295, 0.3295, 0.3295]], "relaxed_in": "r²SCAN", "starting_structure": "a calculated one from the Open Quantum Materials Database"}, "ground_state": {"method": "r²SCAN", "program": "dft", "energy_above_hull_meV_per_atom": 0}, "notes_on_the_results": {"notes": ["By their coarse meshes of k-points, the list's energies can be several meV off.", "The polarisation is averaged over about 0.1 eV, and is negative since it favours the minority spin.", "The magnetic order is undecided, since the lowest states are too close to rank with confidence. One of them has a net moment of 0.1 μB per formula unit, and the values are for another. Spins are opposed in 1/4 of the Gd1–Gd2 pairs at 3.50 Å and in half of the Gd2–Gd3 pairs at 3.63 Å.", "This is the lowest state found from 71 collinear starts. The list's distances and energies, per Gd, are from rougher runs with fewer k-points, on the structure relaxed from parallel spins. With the two compared states relaxed and with the full k-points, this state lies 26 meV per Gd below parallel spins. The list leaves out further states, from −19.7 up.", "In its magnetic order, a distortion strains the crystal by up to 0.7% and shifts atoms by up to 0.05 Å, which is averaged out in the structure that is given."]}}